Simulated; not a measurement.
{"what": "Modifying a surface, as before an etch: added Br, on bare Au(100)", "coverage": "4 Br atoms in the cell, which is 3.0 per nm², or 1/4 for each (1×1) cell of the unreconstructed face", "series": "The coverage changes, through 1, 4, 8, 12, 16 and 24 in the cell.", "method": "Plane-wave PAW DFT in our DFT code, with a smooth cutoff centred on 570 eV, a Γ-centred 3×3 mesh, a dipole correction, and Gaussian smearing of 0.2 eV, extrapolated to zero. Slabs and gases were relaxed in r²SCAN+rVV10. RPBE and rev-vdW-DF2 are single points on the r²SCAN+rVV10 structures and lattice, and of those only rev-vdW-DF2 has dispersion. The cell keeps the untreated lattice, so a modified layer can be strained. Energies have no zero-point, thermal or spin–orbit terms, and none is a barrier. Each slab's energy had a search for lower electronic states, spin-polarised ones included. Each gas is the lowest of a few shapes, in each functional's own lowest spin, which needn't be the measured ground state.", "starting_surface": "Au₈₀, over 134.5 Å². The slab was cut from the bulk crystal, with 5 atomic layers. The lowest 2 are held at the bulk's places. It lacks any reconstruction that needs a larger cell or another number of atoms, which the real clean face can have.", "search": "Basin hopping with short anneals, on the learned potentials PET-MAD-XS and PET-MAD-S (1.6), which have no spin, tried 9,930 structures, with the added atoms on the surface, in its bonds and beneath it. The lowest structures with other added elements were also tried here, first on a learned potential. The surface's own atoms could move, but none was added or lost. A structure didn't count if a molecule had come off, if two like added atoms had bonded, if one lay among the held atoms, or if it stood over 6 Å above the starting top. DFT calculated 16 of them and relaxed 8, with PET-MAD-S choosing the optimiser's steps. DFT ranked them without spin, apart from the few that had a search for lower states. The lowest in this cell needn't be the real surface's form, nor one that it can reach.", "known_errors": "This kind's check against measurements passed for structures, and missed for energies and levels. In r²SCAN+rVV10, 25 bond lengths of adatoms on metals, Si and Ge were off by a mean 1.3% (0.03 Å), and the commonest site was right in all 30 layers, though for I on Ni(100) the lowest structure was a rebuilt one, and not the measured overlayer. It overbound H, O, Cl and I on metals by a mean 12% of the bond to the free atom (0.41 eV in 14 cases, against a mark of 8%), and by 28% in the four with a halogen. On those 14, rev-vdW-DF2 erred by 12% and RPBE by 5%. They take the lowest calculated coverage, which can be below the measured one. In r²SCAN+rVV10, eight changes of a work function, ionisation energy or electron affinity were off by a mean 38% (0.51 eV, against a mark of 25%), and 11 of 12 measured signs were right. The largest error was 87% (2.6 eV), for O on diamond, where the search found a rebuilt layer that the real surface needn't have. Against nine measured enthalpies of reactions among main-group gases, the bare electronic energies were off by a mean 2% (0.16 eV) in r²SCAN+rVV10, 8% in RPBE, 5% in rev-vdW-DF2 and 2% in HSE06. Against four of tungsten's fluorides, which also lack spin–orbit coupling, r²SCAN+rVV10 overbound by a mean 7% (0.9 eV). Removal energies haven't been checked against measurements, and aren't etch rates. They can jump by several eV between coverages, with how well the hole heals. Of about 1,600 whose remaining atoms another calculation also reached, a fifth were over 10% lower with the rest in its lowest known form. RPBE's removal energies can be far below the others'. In one test each on Si, TiN and HfO₂, relaxing the slabs in RPBE at its own volume raised them by 1, 5 and 19% (up to 0.65 eV), which closed under a fifth of that difference. A second search, twice as hard and from another seed, ended over 0.05 eV a cell above or below the first in 3 of 78 plain overlayers, and in 33 of 76 rebuilt layers. Those 33 differed by a median 3% of the mean reaction energy (0.04 eV), and four by over 10%. On the same structures and one k-point, VASP differed from our DFT code by a mean 0.7% in both 173 reaction energies (0.01 eV) and 100 removal energies (0.03 eV).", "lowest_structure_in_r²SCAN+rVV10": "The added atoms lie on the surface, and break none of its back bonds.", "reaction_energies_eV (negative is downhill)": [{"reaction": "1/2 Br₂(g) → Br(surface)", "mean_from_the_starting_surface": {"r²SCAN+rVV10": -1.57, "RPBE": -0.77, "rev-vdW-DF2": -1.28}, "methods_on_its_sign": "they agree", "mean_from_1_to_4_in_the_cell": {"r²SCAN+rVV10": -1.58, "RPBE": -0.76, "rev-vdW-DF2": -1.29}}, {"reaction": "Br(g) → Br(surface)", "mean_from_the_starting_surface": {"r²SCAN+rVV10": -2.74, "RPBE": -1.88, "rev-vdW-DF2": -2.52}, "methods_on_its_sign": "they agree"}, {"reaction": "HBr(g) → Br(surface) + 1/2 H₂(g)", "mean_from_the_starting_surface": {"r²SCAN+rVV10": -1.05, "RPBE": -0.29, "rev-vdW-DF2": -0.84}, "methods_on_its_sign": "they agree"}], "taking_off_an_atom": {"about": "The energy to take one atom of the surface into the gas, alone or with ligands from within 5 Å. PET-MAD-S ranked up to 12 unlike atoms that have enough within that reach, mostly with only their own and the nearest others, and DFT relaxed what the easiest of those left behind. That had no further search, so each value is an upper bound on its reaction's energy in this cell. A lone atom was taken from a modified site. Bonds and moves are net changes, since a like atom can drop into the hole. Only these products were tried.", "from_this_surface": [{"leaves_as": "Au(g)", "its_unpaired_electrons_in_r²SCAN+rVV10": 1, "energy_eV": {"r²SCAN+rVV10": 4.16, "RPBE": 2.52, "rev-vdW-DF2": 3.62}, "methods_on_the_sign": "they agree", "bonds_cut": {"Au–Au": 7, "Au–Br": 1}, "net_bonds_gained_by_the_rest": {"Au–Br": 1}, "atoms_tried": 1, "largest_move_of_the_rest_Å": 1.17}, {"leaves_as": "AuBr(g)", "its_unpaired_electrons_in_r²SCAN+rVV10": 0, "energy_eV": {"r²SCAN+rVV10": 3.96, "RPBE": 1.81, "rev-vdW-DF2": 3.34}, "methods_on_the_sign": "they agree", "bonds_cut": {"Au–Au": 7, "Au–Br": 1}, "its_ligands": "It had 1 of its 1 ligand already.", "atoms_tried": 2, "largest_move_of_the_rest_Å": 0.51}], "from_the_starting_surface": [{"leaves_as": "Au(g)", "its_unpaired_electrons_in_r²SCAN+rVV10": 1, "energy_eV": {"r²SCAN+rVV10": 4.23, "RPBE": 2.85, "rev-vdW-DF2": 3.81}, "methods_on_the_sign": "they agree", "bonds_cut": {"Au–Au": 8}, "atoms_tried": 1, "largest_move_of_the_rest_Å": 0.12}]}, "the_modified_layer": {"about": "All in r²SCAN+rVV10, as means over each group. For the surface's own atoms, two numbers are the values before and after the modification. Bonds are judged by distance. A back bond joins two of the starting surface's atoms, other than H and terminal groups, and counts as broken once it's 25% longer or another atom has gone into it. ICOHP (more negative for a stronger covalent bond, and not a bond energy) and the bond order ICOBI come from our DFT code's own, still provisional projection, and compare only between bonds of the same elements. Bader's charges are left out where their basins are in doubt. Löwdin's depend on the projection, and show only trends.", "added_atoms": [{"atoms": "4 Br, bonded to 2 Au", "height_over_those_Å": 2.01, "Bader_charge_e": -0.29, "Löwdin_charge_e": -0.38, "Br–Au": {"length_Å": 2.589, "ICOHP_eV": -1.54, "ICOBI": 0.27}}], "lowest_and_highest_added_atom_over_the_starting_top_Å": [2.06, 2.06], "mean_distance_to_the_nearest_like_added_atom_Å": {"Br": 4.1}, "the_surface's_atoms": [{"atoms": "8 Au, bonded to 1 Br of the added atoms", "rise_Å": 0.05, "Bader_charge_e": [-0.05, 0.08], "change_of_Löwdin_charge_e": 0.17, "back_bonds_an_atom": {"before": 8.0, "kept": 8.0}, "kept_back_bonds": {"to": "Au", "length_Å": [2.891, 2.952], "ICOHP_eV": [-0.71, -0.63], "ICOBI": [0.116, 0.101]}}], "broken_back_bonds_in_the_cell": 0}, "levels_eV": {"work_function_before_and_after": {"r²SCAN+rVV10": [5.12, 5.61], "RPBE": [4.85, 5.32], "rev-vdW-DF2": [5.31, 5.66]}, "its_change": {"r²SCAN+rVV10": 0.49, "RPBE": 0.47, "rev-vdW-DF2": 0.35}}, "other_structures": {"others_that_r²SCAN+rVV10_relaxed_to_within_0.01_to_0.2_eV_a_cell": 2}, "structure": {"about": "Relaxed in r²SCAN+rVV10, in Cartesian Å, and without its 48 deepest atoms.", "cell": [[11.597, 0.0, 0.0], [0.0, 11.597, 0.0], [0.0, 0.0, 28.0]], "added": ["Br 2.90 1.45 12.24", "Br 11.59 10.14 12.24", "Br 8.69 7.24 12.24", "Br 5.80 4.35 12.24"], "others": ["Au 9.96 10.24 10.23", "Au 7.06 7.34 10.23", "Au 1.26 1.54 10.23", "Au 4.16 4.44 10.23", "Au 4.53 1.37 10.23", "Au 7.43 4.27 10.23", "Au 10.33 7.17 10.23", "Au 1.63 10.07 10.23", "Au 10.07 1.51 10.14", "Au 7.17 10.21 10.14", "Au 1.37 4.41 10.14", "Au 4.27 7.31 10.14", "Au 7.32 1.40 10.14", "Au 4.42 10.10 10.14", "Au 10.22 4.30 10.14", "Au 1.52 7.20 10.14", "Au 8.73 8.67 8.20", "Au 0.03 11.57 8.20", "Au 5.83 5.77 8.20", "Au 2.93 2.87 8.20", "Au 5.76 2.93 8.20", "Au 8.66 5.83 8.20", "Au 2.86 0.03 8.20", "Au 11.56 8.73 8.20", "Au 8.73 11.56 8.10", "Au 0.03 2.87 8.10", "Au 5.83 8.66 8.10", "Au 2.93 5.76 8.10", "Au 5.76 0.04 8.10", "Au 8.66 2.94 8.10", "Au 11.56 5.84 8.10", "Au 2.86 8.74 8.10"]}, "run_times": ["r²SCAN+rVV10 relaxation of the starting surface in our DFT code, with other functionals' single points (80 atoms): 1,830 s on 16 vCPUs (AMD EPYC).", "r²SCAN+rVV10 relaxations of a gas in our DFT code, with other functionals' single points, 6 runs (1 to 2 atoms): 29 to 625 s each on 8 vCPUs (AMD EPYC).", "relaxations with the treatment undone, on the learned potential PET-MAD-S (1.6): 56 s on 32 vCPUs (AMD EPYC 9755).", "r²SCAN+rVV10 relaxations of the surfaces that products leave behind, in our DFT code, with other functionals' single points, 2 runs (79 to 82 atoms): 999 to 1,897 s each on 32 vCPUs (AMD EPYC).", "basin hopping on the learned potentials PET-MAD-XS and PET-MAD-S (1.6), 2 runs (84 atoms): 794 to 824 s each on 16 vCPUs (AMD EPYC).", "r²SCAN+rVV10 relaxations of a coverage's candidates in our DFT code, with other functionals' single points (84 atoms): 2,613 s on 32 vCPUs (AMD EPYC).", "relaxations with a learned potential, and not DFT, 2 runs (84 atoms): 1 to 2 s each on one shared H100."]}